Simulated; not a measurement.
{"formula": "V4W3Ru", "space_group": "Pmmm", "property": "electric field gradients and quadrupole couplings", "method": {"name": "r²SCAN", "program": "dft", "known_error": "In our tests on 74 crystals, 83 quadrupole couplings of various elements lay typically 10% from the measured ones, and within 25% four times in five, though small ones can be far off."}, "notes": ["The gradients are for atoms at rest. Vzz is the tensor's principal value of largest size. A coupling is the size of eQVzz/h, for the isotope's tabulated quadrupole moment Q (Stone, IAEA, INDC(NDS)-0833, 2021). A site's number counts its element's sites in the structure's order.", "Spin–orbit coupling is left out, which can move the gradients at and beside W. In our tests it moved some heavy elements' by next to nothing, and Bi's in Bi₂Se₃ by over half.", "We haven't compared a gradient at W1 and W2 with measurement, so the known error doesn't cover it."], "caution": "Some of these results are doubtful; see the notes after them.", "values": {"sites": {"V1": {"Vzz_1e21_V_per_m2": 0.43, "asymmetry": 0.03, "Vzz_axis": "along c", "isotope": "51V", "quadrupole_coupling_size_MHz": 0.545, "highest_NQR_line_MHz": 0.117}, "V2": {"Vzz_1e21_V_per_m2": -2.22, "asymmetry": 0.95, "Vzz_axis": "along c", "isotope": "51V", "quadrupole_coupling_size_MHz": 2.8, "highest_NQR_line_MHz": 0.54}, "V3": {"Vzz_1e21_V_per_m2": -0.77, "asymmetry": 0.98, "isotope": "51V", "quadrupole_coupling_size_MHz": 0.965, "highest_NQR_line_MHz": 0.186}, "W1": {"Vzz_1e21_V_per_m2": 2.19, "asymmetry": 0.42}, "W2": {"Vzz_1e21_V_per_m2": -7.67, "asymmetry": 0.16}, "Ru": {"Vzz_1e21_V_per_m2": 6.55, "asymmetry": 0.21, "isotope": "101Ru", "quadrupole_coupling_size_MHz": 72.9, "highest_NQR_line_MHz": 21.7}}}, "structure": {"cell": {"a": 3.043, "b": 4.315, "c": 8.614}, "sites": [["V", "1a", 0, 0, 0], ["V", "1c", 0, 0, 0.5], ["V", "2r", 0, 0.5, 0.2535], ["W", "1f", 0.5, 0.5, 0], ["W", "2s", 0.5, 0, 0.2527], ["Ru", "1h", 0.5, 0.5, 0.5]], "relaxed_in": "r²SCAN", "starting_structure": "a calculated one from the Alexandria database"}, "ground_state": {"method": "r²SCAN", "program": "dft", "energy_above_hull_meV_per_atom": 21, "magnetic_order": "none"}, "notes_on_the_results": {"notes": ["At V1, a coarser mesh of k-points changes the gradient by 9%.", "At V3, a coarser mesh of k-points changes the gradient by 7%.", "By Löwdin's projections, V1's d orbitals hold 3.97 electrons, and dxy + dx²−y² − (dxz + dyz)/2 − dz² is +0.04, with z along the axis of Vzz; V2's d orbitals hold 3.89 electrons, and dxy + dx²−y² − (dxz + dyz)/2 − dz² is −0.24, with z along the axis of Vzz; V3's d orbitals hold 3.93 electrons, and dxy + dx²−y² − (dxz + dyz)/2 − dz² is −0.11, with z along the axis of Vzz. These counts move charge from anions to cations, so they compare only between sites with like neighbours, and to about 0.03 electron. A positive imbalance makes Vzz more positive, but uneven p orbitals, which aren't counted, often outweigh it.", "At W1, W2 and Ru, a coarser mesh of k-points may change the gradient by up to a quarter, or by 0.04 × 10²¹ V/m² where it is small.", "Where the asymmetry is near 1, Vzz's sign and axis say little."]}, "run_times": {"this_property": ["r²SCAN single point with electric field gradients, 2 runs (8 atoms): 14 s (1,632 k-points) and 27 s (3,458 k-points) on 16 vCPUs (AMD EPYC).", "r²SCAN single point (8 atoms, 704 k-points): 32 s on 4 vCPUs (AMD EPYC).", "Together these used 13 vCPU-minutes."]}}